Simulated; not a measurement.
{"formula": "LaYSi3", "space_group": "Cmcm", "property": "optical response and colour of a metal", "method": {"name": "r²SCAN", "program": "dft", "known_error": "In our tests on 21 metals, its reflectance near 633 nm missed the measured one by 4 percentage points in the median, but by 19 to 28 in copper, TiN and AuAl₂, and in an earlier test by 38 in VN."}, "notes": ["The spectrum is that of independent particles, without local fields or spin–orbit coupling. The free electrons' damping isn't calculated, but taken as 0.1 eV. The transitions between bands are smeared by 0.1 eV, and their lifetimes, which would smooth peaks and dips, are left out.", "A reflectance is a flat surface's at normal incidence, and the colour is that of its mirror reflection in daylight. They and ε are means over polarisations. The film is free-standing and has that mean ε, and the sunlight is AM1.5G. The sphere is far smaller than the wavelength, and a value for a range is a mean over photon energy. The dip is the lowest clear local minimum from 390 to 750 nm, and its place is only rough.", "r²SCAN misplaces the f levels of La, so the transitions from or to them are unreliable.", "The lowest plasmon is taken as the first energy at which ε₁ rises through zero with an ε₂ under 2, or under 5 if that zero is sharp. The strongest peak of energy loss can lie far higher. Over 8 eV ε₁ often grazes zero, so the plasmon can be many eV wide, and another zero could have counted. Its energy hasn't been tested against measurement."], "structure": {"cell": {"a": 4.403, "b": 24.722, "c": 3.967}, "sites": [["La", "4c", 0, 0.0711, 0.25], ["Y", "4c", 0, 0.7974, 0.25], ["Si", "4c", 0, 0.3787, 0.25], ["Si", "4c", 0, 0.4746, 0.25], ["Si", "4c", 0, 0.6789, 0.25]], "relaxed_in": "r²SCAN", "starting_structure": "a calculated one from the Alexandria database"}, "values": {"unscreened_plasma_energy_of_free_electrons_eV": 3.26, "least_unscreened_plasma_energy_over_polarisations_eV": 2.55, "polarisation_of_plasmon_and_onset": "along c", "lowest_plasmon_eV": 14.51, "interband_onset_eV": null, "reflectance_percent": {"450 nm": 40, "550 nm": 51, "633 nm": 55, "650 nm": 56}, "permittivity_at_633_nm": {"ε1": -3.3, "ε2": 17}, "dip_in_reflectance": {"wavelength_nm": 430, "reflectance_percent": 38}, "interband_ε2": {"0.5 eV": 68, "0.75 eV": 47, "1 eV": 36, "1.25 eV": 32, "1.5 eV": 26, "2 eV": 16, "3 eV": 11, "5 eV": 8.9}, "plasmonic_quality_−ε1/ε2_at_633_nm": 0.19, "colour_CIELAB": {"L*": 77, "a*": -1, "b*": 11, "C*": 11}, "sunlight_absorbed_by_an_opaque_piece_percent": 43, "daylight_through_a_10_nm_film_percent": 30, "width_of_hyperbolic_range_eV": 0.0, "absorption_of_a_small_sphere_in_water_um2_per_um3": {"400 to 700 nm": 18, "700 to 1350 nm": 4.9}, "mean_interband_ε2_from_800_to_2500_nm": 40}, "ground_state": {"method": "r²SCAN", "program": "dft", "energy_above_hull_meV_per_atom": 15, "magnetic_order": "none"}, "notes_on_the_results": {"notes": ["The free electrons' plasma energy is 3.26 eV (2.5 along a, 2.6 along b and 4.3 along c). The plasmon is given for light polarised along c, where the crystal conducts best. That polarisation's ε₁ first rises through zero at 2.78 eV, but with an ε₂ of 10 that is too damped to count as a plasmon. The lowest zero that is sharp, or has little loss, is the plasmon at 14.51 eV.", "Up to 8 eV, the mean ε₂ of the transitions between bands has a local peak of 16 at 3.6 eV. For light polarised along c, the ε₂ of the transitions between bands is already over 1 at 0.3 eV, the lowest energy that is looked at, so no onset is given. A clear window, in which it stays under 1 just above the plasmon, is looked for only where the plasmon lies under 5 eV.", "At 633 nm, by axis, ε is 3.4 + 14i along a, −7.4 + 19i along b and −5.8 + 17i along c. Depending on the polarisation, it reflects 45% along a, 62% along b and 59% along c, a contrast of 17 points.", "Between 0.5 and 5 eV, a small sphere of it in water absorbs with its most prominent peak at 2.68 eV, where its cross-section for each volume is 24 μm² per μm³ and ε is −0.99 + 11i for the polarisation that absorbs most. By 5 eV that cross-section has risen further, to 61. The sphere's plasmon needs ε₁ near −3.5 and a small ε₂.", "From 0.3 eV, the lowest energy that is looked at, to 2.78 eV, ε₁ is negative for one polarisation and positive for another, and that is the widest of several such stretches. But to count as hyperbolic it has to be larger in size than ε₂ in both, and no such range is 0.05 eV wide. Within that stretch it comes nearest at 1.32 eV, where ε is 7.7 + 20i along a, −9.5 + 43i along b and −11 + 28i along c."]}, "run_times": {"this_property": ["r²SCAN single point with independent-particle optics (10 atoms, 288 k-points, 96 empty bands): 22 min on 4 vCPUs (AMD EPYC)."]}}